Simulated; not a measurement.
{"formula": "AgSeO3", "space_group": "P-1", "property": "electric field gradients and quadrupole couplings", "method": {"name": "r²SCAN+rVV10", "program": "dft", "known_error": "In our tests on 74 crystals, none a known magnet or with a U, 83 quadrupole couplings lay typically 10% from the measured ones, but small ones can be far off, and in four salts with nearly degenerate d orbitals Fe's Mössbauer splittings were mostly 1.6 to 3 times too large."}, "notes": ["The gradients are for atoms at rest. Vzz is the tensor's principal value of largest size. A coupling is the size of eQVzz/h, for the isotope's tabulated quadrupole moment Q (Stone, IAEA, INDC(NDS)-0833, 2021). A site's number counts its element's sites in the structure's order.", "The gradients are those of the magnetic state, whose order, uneven filling of the orbitals or slight distortion can give a site a gradient or an asymmetry that the structure's symmetry forbids. Where it makes a site's atoms differ, the largest is given. An NQR line leaves out the hyperfine field of that order, which would split it.", "The remaining notes are on the crystal's structure and ground state.", "Without a U, the gap in r²SCAN+rVV10 of a compound with moments on an open d shell can be several times too narrow.", "r²SCAN+rVV10 can choose the wrong magnetic order, or give one to a crystal that really has none."], "caution": "Some of these results are doubtful; see the notes after them.", "structure": {"cell": {"a": 4.783, "b": 5.612, "c": 7.107, "alpha": 104.16, "beta": 95.91, "gamma": 116.21}, "sites": [["Ag", "2i", 0.1167, 0.254, 0.3923], ["Se", "2i", 0.2295, 0.7257, 0.2367], ["O", "2i", 0.0684, 0.1954, 0.7019], ["O", "2i", -0.0187, 0.6322, 0.8702], ["O", "2i", 0.3528, 0.7018, 0.4691]], "relaxed_in": "r²SCAN+rVV10", "starting_structure": "a calculated one from the Alexandria database"}, "values": {"sites": {"Ag": {"Vzz_1e21_V_per_m2": 9.39, "asymmetry": 0.72}, "Se": {"Vzz_1e21_V_per_m2": -35.1, "asymmetry": 0.17}, "O1": {"Vzz_1e21_V_per_m2": 11.9, "asymmetry": 0.55, "Vzz_axis": "towards a neighbouring Se", "isotope": "17O", "quadrupole_coupling_size_MHz": 7.37, "highest_NQR_line_MHz": 2.1}, "O2": {"Vzz_1e21_V_per_m2": -12.3, "asymmetry": 0.95, "Vzz_axis": "at 89° to its shortest bond (to Se)", "isotope": "17O", "quadrupole_coupling_size_MHz": 7.64, "highest_NQR_line_MHz": 2.04}, "O3": {"Vzz_1e21_V_per_m2": 11.1, "asymmetry": 0.94, "Vzz_axis": "at 13° to its shortest bond (to Se)", "isotope": "17O", "quadrupole_coupling_size_MHz": 6.9, "highest_NQR_line_MHz": 1.84}}}, "ground_state": {"method": "r²SCAN+rVV10", "program": "dft", "energy_above_hull_meV_per_atom": 105, "magnetic_order": "antiferromagnetic"}, "notes_on_the_results": {"notes": ["By Löwdin's projections, O1's p orbital along the axis of Vzz holds 1.42 electrons, and the two across it 1.76 each on average; O2's p orbital along the axis of Vzz holds 1.85 electrons, and the two across it 1.52 each on average; O3's p orbital along the axis of Vzz holds 1.44 electrons, and the two across it 1.75 each on average. These counts move charge from anions to cations, so they compare only between sites with like neighbours, and to about 0.03 electron. In our tests such counts followed large changes of a gradient, but not always those of about 10%.", "Where the asymmetry is near 1, Vzz's sign and axis say little.", "The remaining notes are on the crystal's structure and ground state.", "The crystal's relaxation moved far from the starting structure.", "Another structure of this formula, one built by analogy in space group Pnma, lies 85 meV per atom below the crystal."]}, "run_times": {"this_property": ["r²SCAN+rVV10 single point with electric field gradients (10 atoms, 280 k-points, spin-polarised): 67 s on 16 vCPUs (AMD EPYC).", "r²SCAN+rVV10 single point (10 atoms, 280 k-points, spin-polarised): 68 s on 16 vCPUs (AMD EPYC).", "Together these used 36 vCPU-minutes."]}}